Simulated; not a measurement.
{"formula": "ZnAs2", "space_group": "P4_32_12", "property": "band gap", "method": {"name": "HSE06, without phonons or spin–orbit coupling, but for the values that name the coupling", "program": "dft", "known_error": "In our tests on 150 semiconductors to which it gave 1 to 4 eV, HSE06 missed the measured gap by 0.3 eV on average, and was up to about 1 eV too narrow in ionic ones."}, "notes": ["HSE06's band edges were sought on its k-mesh, at points where the ground state's bands lie at or near their edges, and where its own levels pointed to a narrower gap. So a place that symmetry doesn't fix is usually taken from those bands, and is only rough.", "Coordinates of k are in the reciprocal axes of the conventional cell."], "structure": {"cell": {"a": 5.378, "c": 19.338}, "sites": [["Zn", "8b", 0.14, 0.3498, 0.1983], ["As", "8b", 0.004, 0.9796, 0.8736], ["As", "8b", 0.1728, 0.6886, 0.4455]], "relaxed_in": "r²SCAN", "starting_structure": "a guess, made by putting other elements into another crystal's structure, and relaxing or resizing it with learned potentials"}, "values": {"band_gap_eV": 1.73, "gap_type": "indirect", "valence_top_at": "near k = (0.44, 0.44, 0)", "conduction_bottom_at": "near k = (0.13, 0.13, 0)", "least_direct_gap_eV": 1.8, "least_direct_gap_at": "M", "band_gap_with_spin_orbit_eV": 1.72}, "measured": ["Measured on ZnAs2 (P21/c): band gap 0.92 eV.", "Measured on ZnAs2 (monoclinic, P21/c): band gap 1.05 eV (exciton optical spectroscopy)."], "ground_state": {"method": "r²SCAN", "program": "dft", "energy_above_hull_meV_per_atom": 0, "band_gap_eV": 1.33, "magnetic_order": "none"}, "notes_on_the_results": {"notes": ["The gap with spin–orbit coupling is HSE06's, less the 0.01 eV that the coupling takes from the gap in r²SCAN on this structure."]}, "run_times": {"this_property": ["HSE06 single point with band energies (24 atoms, 36 k-points, bands at 5 k-points): 96 s on 32 vCPUs (AMD EPYC).", "r²SCAN+SOC single point with band energies (24 atoms, 18 k-points, with a search for the band edges over many further k-points): 3.6 min on 16 vCPUs (AMD EPYC).", "Together these used 1.8 vCPU-hours.", "Of these, the runs added for a study of the band edges with spin–orbit coupling (methods run: r²SCAN+SOC) used 58 vCPU-minutes.", "A calculation may also rest on runs that weren't added for it."]}}